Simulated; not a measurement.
{"formula": "TmNi2Al3", "space_group": "P6/mmm", "property": "electric field gradients and quadrupole couplings", "method": {"name": "r²SCAN", "program": "our DFT code", "known_error": "In our tests on 74 crystals, 83 quadrupole couplings of various elements lay typically 10% from the measured ones, and within 25% four times in five, though small ones can be far off."}, "notes": ["The gradients are for atoms at rest. Vzz is the tensor's principal value of largest size. A coupling is the size of eQVzz/h, for the isotope's tabulated quadrupole moment Q (Stone, IAEA, INDC(NDS)-0833, 2021). A site's number counts its element's sites in the structure's order.", "The gradient at Ni is less sure than the known error says. In our repeats of gradients over 0.3 × 10²¹ V/m² that passed our other checks, our DFT code's and VASP's sizes differed by over a quarter at 17 of 48 sites of Ni and 12 of 44 of Ir, against 4% of all others.", "In our tests on five metals of lanthanides with 4f in the core, each relaxed in both codes, our DFT code's and VASP's gradients at atoms other than the lanthanide and Pt differed by up to a quarter, and small ones and their asymmetries by more.", "Any hyperfine field from the 4f moments of Tm is left out.", "The remaining notes are on the crystal's structure and ground state.", "Tm is calculated as trivalent, with its 4f electrons held in the core, so their moment and levels are left out. Its PAW file is pslibrary's, regenerated with an added f projector that was set by agreement with VASP."], "caution": "Some of these results are doubtful; see the notes after them.", "values": {"sites": {"Tm1": {"Vzz_1e21_V_per_m2": null}, "Tm2": {"Vzz_1e21_V_per_m2": null}, "Ni": {"Vzz_1e21_V_per_m2": -1.33, "asymmetry": 0.66, "isotope": "61Ni", "quadrupole_coupling_size_MHz": 5.2, "highest_NQR_line_MHz": 2.78}, "Al1": {"Vzz_1e21_V_per_m2": 2.19, "asymmetry": 0.05, "Vzz_axis": "along c", "isotope": "27Al", "quadrupole_coupling_size_MHz": 7.77, "highest_NQR_line_MHz": 2.33}, "Al2": {"Vzz_1e21_V_per_m2": 2.75, "asymmetry": 0.57, "Vzz_axis": "at right angles to c", "isotope": "27Al", "quadrupole_coupling_size_MHz": 9.76, "highest_NQR_line_MHz": 2.77}}}, "structure": {"cell": {"a": 8.892, "c": 4.037}, "sites": [["Tm", "1a", 0, 0, 0], ["Tm", "2d", "1/3", "2/3", 0.5], ["Ni", "6l", 0.1807, 0.3614, 0], ["Al", "3f", 0.5, 0, 0], ["Al", "6k", 0.2981, 0, 0.5]], "relaxed_in": "r²SCAN", "starting_structure": "a calculated one from the Materials Project"}, "ground_state": {"method": "r²SCAN", "program": "our DFT code", "energy_above_hull_meV_per_atom": 0, "magnetic_order_without_4f_moments": "none"}, "notes_on_the_results": {"notes": ["In 10²¹ V/m², Vzz comes out as +30.7 (asymmetry 0.00) at Tm1 and −0.3 (asymmetry 0.00) at Tm2. That isn't given as a value, since the 4f electrons are frozen as a round shell, which leaves out their own gradient.", "By Löwdin's projections, Al1's p orbital along the axis of Vzz holds 0.72 electrons, and the two across it 0.89 each on average; Al2's p orbital along the axis of Vzz holds 0.75 electrons, and the two across it 0.86 each on average. These counts move charge from anions to cations, so they compare only between sites with like neighbours, and to about 0.03 electron. In our tests an imbalance of under 0.2 electron followed the gradient poorly.", "At Ni, a coarser mesh of k-points may change the gradient by up to a quarter, or by 0.04 × 10²¹ V/m² where it is small."]}, "run_times": {"this_property": ["Our DFT code, r²SCAN single point with electric field gradients (18 atoms, 784 k-points): 13 s on 16 vCPUs (AMD EPYC).", "Our DFT code, r²SCAN single point with electric field gradients (18 atoms, 432 k-points): 33 s on 4 vCPUs (AMD EPYC).", "Our DFT code, r²SCAN single point (18 atoms, 432 k-points): 38 s on 4 vCPUs (AMD EPYC).", "Together these used 8.2 vCPU-minutes."]}}